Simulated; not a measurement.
{"formula": "NH4LiPO3F", "space_group": "P2_1/c", "property": "Raman spectrum", "method": {"name": "harmonic modes at Γ, from force constants by displacements in r²SCAN+rVV10, and Born charges and Raman tensors by perturbation theory in r²SCAN, with Placzek's formula for a powder's areas at 532 nm and 300 K, off resonance", "program": "The DFT code, with our own scripts for the modes, their symmetries and their areas", "known_error": "In our tests on 40 insulators, half of 110 measured Raman lines were met within 1.4%, and nine in ten within 7%; the line of largest area was the one that is measured strongest in 8 of 10 crystals (whose spectra we took from memory), and no efficiency was set against a measured one."}, "notes": ["Strongest means of largest area. Widths aren't calculated, and a narrow line may stand taller.", "Only a few kinds of bond are examined in naming a mode's motion, so it may also stretch others.", "The remaining notes are on the crystal's structure and ground state.", "The gap in r²SCAN+rVV10 is typically 20 to 30% too narrow, by our tests."], "caution": "Some of these results are doubtful; see the notes after them.", "structure": {"cell": {"a": 5.47, "b": 4.935, "c": 14.084, "beta": 91.36}, "sites": [["Li", "4e", 0.1835, 0.0601, 0.2459], ["P", "4e", 0.297, 0.5653, 0.1429], ["O", "4e", 0.1269, 0.0714, 0.7106], ["O", "4e", 0.2409, 0.6365, 0.6257], ["O", "4e", 0.4335, 0.012, 0.3397], ["N", "4e", 0.24, 0.5439, 0.4225], ["H", "4e", 0.0602, -0.0053, 0.9029], ["H", "4e", 0.2548, -0.0601, 0.9955], ["H", "4e", 0.3025, 0.7209, 0.3912], ["H", "4e", 0.3407, 0.1172, 0.8991], ["F", "4e", 0.2396, 0.0733, 0.5424]], "relaxed_in": "r²SCAN+rVV10", "starting_structure": "a measured one from the Crystallography Open Database"}, "values": {"lines_allowed_by_symmetry": 66, "strongest_line_cm-1": 3211, "strongest_line_percent_of_area": 16, "strongest_line_efficiency_1e-9_per_cm_per_sr": 43, "total_efficiency_1e-9_per_cm_per_sr": 270, "lines": [{"frequency_cm-1": 54, "symmetry": "Bg", "area_percent_of_strongest": "<1", "kinetic_energy_and_motion": "O 45%, P 27%; shifts PO₃F groups"}, {"frequency_cm-1": 62, "symmetry": "Ag", "area_percent_of_strongest": 3, "kinetic_energy_and_motion": "O 49%, P 27%, F 15%; shifts PO₃F groups"}, {"frequency_cm-1": 84, "symmetry": "Ag", "area_percent_of_strongest": 2, "kinetic_energy_and_motion": "O 55%, F 24%; turns PO₃F groups"}, {"frequency_cm-1": 91, "symmetry": "Bg", "area_percent_of_strongest": "<1", "kinetic_energy_and_motion": "O 41%, F 32%, P 20%; shifts PO₃F groups"}, {"frequency_cm-1": 109, "symmetry": "Bg", "area_percent_of_strongest": 5, "kinetic_energy_and_motion": "O 41%, F 30%, P 25%; shifts PO₃F groups"}, {"frequency_cm-1": 109, "symmetry": "Ag", "area_percent_of_strongest": 2, "kinetic_energy_and_motion": "F 43%, O 26%, P 20%; shifts PO₃F groups"}, {"frequency_cm-1": 126, "symmetry": "Ag", "area_percent_of_strongest": 5, "kinetic_energy_and_motion": "O 35%, F 29%, N 20%"}, {"frequency_cm-1": 127, "symmetry": "Bg", "area_percent_of_strongest": "<1", "kinetic_energy_and_motion": "O 61%, F 17%; turns PO₃F groups"}, {"frequency_cm-1": 134, "symmetry": "Bg", "area_percent_of_strongest": 1, "kinetic_energy_and_motion": "O 34%, N 29%, F 24%"}, {"frequency_cm-1": 155, "symmetry": "Ag", "area_percent_of_strongest": 3, "kinetic_energy_and_motion": "O 73%; turns PO₃F groups"}, {"frequency_cm-1": 174, "symmetry": "Ag", "area_percent_of_strongest": 4, "kinetic_energy_and_motion": "N 51%, O 23%, H 16%; shifts NH₄ groups"}, {"frequency_cm-1": 178, "symmetry": "Bg", "area_percent_of_strongest": 5, "kinetic_energy_and_motion": "N 55%, O 18%, H 17%; shifts NH₄ groups"}, {"frequency_cm-1": 194, "symmetry": "Ag", "area_percent_of_strongest": "<1", "kinetic_energy_and_motion": "O 40%, F 21%, P 20%"}, {"frequency_cm-1": 207, "symmetry": "Bg", "area_percent_of_strongest": 2, "kinetic_energy_and_motion": "N 50%, O 23%; shifts NH₄ groups"}, {"frequency_cm-1": 222, "symmetry": "Ag", "area_percent_of_strongest": 9, "kinetic_energy_and_motion": "N 61%, H 16%, O 16%; shifts NH₄ groups"}, {"frequency_cm-1": 238, "symmetry": "Bg", "area_percent_of_strongest": "<1", "kinetic_energy_and_motion": "O 47%, N 25%; turns PO₃F groups"}, {"frequency_cm-1": 251, "symmetry": "Ag", "area_percent_of_strongest": 10, "kinetic_energy_and_motion": "N 62%, H 18%, O 17%; shifts NH₄ groups"}, {"frequency_cm-1": 252, "symmetry": "Bg", "area_percent_of_strongest": 4, "kinetic_energy_and_motion": "N 57%, O 17%, H 16%; shifts NH₄ groups"}, {"frequency_cm-1": 339, "symmetry": "Ag", "area_percent_of_strongest": 27, "kinetic_energy_and_motion": "H 84%; turns NH₄ groups"}, {"frequency_cm-1": 343, "symmetry": "Bg", "area_percent_of_strongest": 4, "kinetic_energy_and_motion": "H 89%; turns NH₄ groups"}, {"frequency_cm-1": 351, "symmetry": "Ag", "area_percent_of_strongest": 3, "kinetic_energy_and_motion": "Li 43%, O 29%, F 19%"}, {"frequency_cm-1": 369, "symmetry": "Bg", "area_percent_of_strongest": 5, "kinetic_energy_and_motion": "O 48%, Li 29%, F 20%; bends PO₃F groups"}, {"frequency_cm-1": 370, "symmetry": "Ag", "area_percent_of_strongest": 6, "kinetic_energy_and_motion": "O 59%, F 24%; bends PO₃F groups"}, {"frequency_cm-1": 376, "symmetry": "Bg", "area_percent_of_strongest": 8, "kinetic_energy_and_motion": "O 61%, F 22%; bends PO₃F groups"}, {"frequency_cm-1": 405, "symmetry": "Ag", "area_percent_of_strongest": 3, "kinetic_energy_and_motion": "Li 65%, O 21%"}, {"frequency_cm-1": 423, "symmetry": "Bg", "area_percent_of_strongest": 6, "kinetic_energy_and_motion": "Li 64%, O 22%"}, {"frequency_cm-1": 430, "symmetry": "Ag", "area_percent_of_strongest": "<1", "kinetic_energy_and_motion": "H 74%; turns NH₄ groups"}, {"frequency_cm-1": 435, "symmetry": "Bg", "area_percent_of_strongest": "<1", "kinetic_energy_and_motion": "H 82%; turns NH₄ groups"}, {"frequency_cm-1": 445, "symmetry": "Ag", "area_percent_of_strongest": "<1", "kinetic_energy_and_motion": "Li 59%, O 26%"}, {"frequency_cm-1": 464, "symmetry": "Bg", "area_percent_of_strongest": "<1", "kinetic_energy_and_motion": "Li 63%, O 17%"}, {"frequency_cm-1": 491, "symmetry": "Ag", "area_percent_of_strongest": 2, "kinetic_energy_and_motion": "Li 55%, O 32%"}, {"frequency_cm-1": 504, "symmetry": "Bg", "area_percent_of_strongest": 1, "kinetic_energy_and_motion": "Li 47%, O 21%"}, {"frequency_cm-1": 524, "symmetry": "Ag", "area_percent_of_strongest": 2, "kinetic_energy_and_motion": "H 50%, O 29%"}, {"frequency_cm-1": 534, "symmetry": "Bg", "area_percent_of_strongest": "<1", "kinetic_energy_and_motion": "H 60%, O 26%; turns NH₄ groups"}, {"frequency_cm-1": 541, "symmetry": "Ag", "area_percent_of_strongest": 3, "kinetic_energy_and_motion": "O 51%, F 24%; bends PO₃F groups"}, {"frequency_cm-1": 552, "symmetry": "Bg", "area_percent_of_strongest": 2, "kinetic_energy_and_motion": "O 50%, Li 19%, P 16%; bends PO₃F groups"}, {"frequency_cm-1": 567, "symmetry": "Ag", "area_percent_of_strongest": 2, "kinetic_energy_and_motion": "O 45%, H 28%, P 16%; bends PO₃F groups"}, {"frequency_cm-1": 574, "symmetry": "Bg", "area_percent_of_strongest": 4, "kinetic_energy_and_motion": "O 54%, P 19%; bends PO₃F groups"}, {"frequency_cm-1": 590, "symmetry": "Bg", "area_percent_of_strongest": 2, "kinetic_energy_and_motion": "O 48%, Li 29%; bends PO₃F groups"}, {"frequency_cm-1": 596, "symmetry": "Ag", "area_percent_of_strongest": 2, "kinetic_energy_and_motion": "O 50%, Li 28%, P 15%; bends PO₃F groups"}, {"frequency_cm-1": 788, "symmetry": "Ag", "area_percent_of_strongest": 18, "kinetic_energy_and_motion": "F 50%, P 39%; stretches P–F"}, {"frequency_cm-1": 790, "symmetry": "Bg", "area_percent_of_strongest": 2, "kinetic_energy_and_motion": "F 49%, P 39%; stretches P–F"}, {"frequency_cm-1": 1008, "symmetry": "Ag", "area_percent_of_strongest": 93, "kinetic_energy_and_motion": "O 86%; stretches P–O symmetrically"}, {"frequency_cm-1": 1011, "symmetry": "Bg", "area_percent_of_strongest": 3, "kinetic_energy_and_motion": "O 85%; stretches P–O symmetrically"}, {"frequency_cm-1": 1117, "symmetry": "Ag", "area_percent_of_strongest": 4, "kinetic_energy_and_motion": "O 57%, P 43%; stretches P–O antisymmetrically"}, {"frequency_cm-1": 1129, "symmetry": "Bg", "area_percent_of_strongest": "<1", "kinetic_energy_and_motion": "O 57%, P 42%; stretches P–O antisymmetrically"}, {"frequency_cm-1": 1167, "symmetry": "Ag", "area_percent_of_strongest": 3, "kinetic_energy_and_motion": "O 55%, P 44%; stretches P–O antisymmetrically"}, {"frequency_cm-1": 1176, "symmetry": "Bg", "area_percent_of_strongest": 5, "kinetic_energy_and_motion": "O 55%, P 44%; stretches P–O antisymmetrically"}, {"frequency_cm-1": 1449, "symmetry": "Bg", "area_percent_of_strongest": 2, "kinetic_energy_and_motion": "H 87%; bends NH₄ groups"}, {"frequency_cm-1": 1449, "symmetry": "Ag", "area_percent_of_strongest": 2, "kinetic_energy_and_motion": "H 87%; bends NH₄ groups"}, {"frequency_cm-1": 1496, "symmetry": "Ag", "area_percent_of_strongest": 1, "kinetic_energy_and_motion": "H 88%; bends NH₄ groups"}, {"frequency_cm-1": 1496, "symmetry": "Bg", "area_percent_of_strongest": "<1", "kinetic_energy_and_motion": "H 88%; bends NH₄ groups"}, {"frequency_cm-1": 1516, "symmetry": "Ag", "area_percent_of_strongest": "<1", "kinetic_energy_and_motion": "H 88%; bends NH₄ groups"}, {"frequency_cm-1": 1522, "symmetry": "Bg", "area_percent_of_strongest": "<1", "kinetic_energy_and_motion": "H 88%; bends NH₄ groups"}, {"frequency_cm-1": 1730, "symmetry": "Ag", "area_percent_of_strongest": "<1", "kinetic_energy_and_motion": "H 100%; bends NH₄ groups"}, {"frequency_cm-1": 1731, "symmetry": "Bg", "area_percent_of_strongest": 4, "kinetic_energy_and_motion": "H 100%; bends NH₄ groups"}, {"frequency_cm-1": 1775, "symmetry": "Bg", "area_percent_of_strongest": "<1", "kinetic_energy_and_motion": "H 100%; bends NH₄ groups"}, {"frequency_cm-1": 1775, "symmetry": "Ag", "area_percent_of_strongest": "<1", "kinetic_energy_and_motion": "H 100%; bends NH₄ groups"}, {"frequency_cm-1": 3082, "symmetry": "Ag", "area_percent_of_strongest": 59, "kinetic_energy_and_motion": "H 93%; stretches N–H"}, {"frequency_cm-1": 3082, "symmetry": "Bg", "area_percent_of_strongest": 46, "kinetic_energy_and_motion": "H 93%; stretches N–H"}, {"frequency_cm-1": 3189, "symmetry": "Ag", "area_percent_of_strongest": 68, "kinetic_energy_and_motion": "H 91%; stretches N–H antisymmetrically"}, {"frequency_cm-1": 3189, "symmetry": "Bg", "area_percent_of_strongest": 18, "kinetic_energy_and_motion": "H 91%; stretches N–H antisymmetrically"}, {"frequency_cm-1": 3211, "symmetry": "Ag", "area_percent_of_strongest": 100, "kinetic_energy_and_motion": "H 96%; stretches N–H"}, {"frequency_cm-1": 3212, "symmetry": "Bg", "area_percent_of_strongest": 11, "kinetic_energy_and_motion": "H 96%; stretches N–H"}, {"frequency_cm-1": 3361, "symmetry": "Bg", "area_percent_of_strongest": 23, "kinetic_energy_and_motion": "H 93%; stretches N–H antisymmetrically"}, {"frequency_cm-1": 3361, "symmetry": "Ag", "area_percent_of_strongest": 35, "kinetic_energy_and_motion": "H 93%; stretches N–H antisymmetrically"}], "optical_modes_by_where_symmetry_allows_them": {"Raman": "33Ag + 33Bg", "infrared": "32Au + 31Bu"}, "mean_electronic_permittivity": 2.32}, "ground_state": {"method": "r²SCAN+rVV10", "program": "dft", "energy_above_hull_meV_per_atom": 0, "magnetic_order": "none"}, "notes_on_the_results": {"notes": ["The line at 1008 cm⁻¹ is 93% as strong as the strongest, so a small error could make them change places.", "In the vibration at 3211 cm⁻¹, with the largest move of an atom taken as 0.1 Å, the first-order changes of length include −0.01 to +0.11 Å for N–H (1.03 to 1.04 Å long).", "For the three strongest lines, the sites with at least 15% of the kinetic energy are: H2 (70%) and H1 (24%) in the Ag line at 3211 cm⁻¹; O2 (43%), O3 (25%) and O1 (18%) in the Ag line at 1008 cm⁻¹; H1 (69%) and H2 (22%) in the Ag line at 3189 cm⁻¹. An element's sites are numbered in the structure's order.", "In its harmonic spectrum, by frozen waves, a mode at Γ or on the zone's boundary is too soft, beside the calculation's noise, to be sure of its frequency or that it's real."]}, "run_times": {"this_property": ["r²SCAN+rVV10 finite-difference Γ-point phonons with their ground state (44 atoms, 32 k-points): 5.7 min on 16 vCPUs (AMD EPYC).", "r²SCAN DFPT permittivity and Born charges with their ground state (44 atoms, 32 k-points, further k-points of its own for the field's response): 27 s on 16 vCPUs (AMD EPYC).", "r²SCAN DFPT Raman tensors and χ⁽²⁾ with their ground state (44 atoms, 24 k-points, 40-point k-mesh for the density and further k-points of its own for the field's response): 57 s on 16 vCPUs (AMD EPYC).", "Together these used 1.9 vCPU-hours."]}}